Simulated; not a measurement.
{"formula": "La3IrSn3", "space_group": "C2/m", "property": "Mössbauer parameters", "of": {"nucleus": "193Ir"}, "method": {"name": "r²SCAN", "program": "dft", "known_error": "These runs use the DFT code's usual PAW data, as the ground state did."}, "notes": ["The hyperfine field rests on the calculated magnetic order, leaves out its orbital and dipolar parts, which can be as large, and isn't given as a value. It has hardly been tested at this nucleus, and may be several times off.", "Spin–orbit coupling is left out, which can move the gradients at and beside Ir and Sn. In our tests it moved some heavy elements' by next to nothing, and Bi's in Bi₂Se₃ by over half.", "The gradients are those of the magnetic state, whose order, uneven filling of the orbitals or slight distortion can give a site a gradient or an asymmetry that the structure's symmetry forbids.", "The remaining notes are on the crystal's structure and ground state.", "r²SCAN can give a metal moments that are too large, or that the real one lacks, and can choose the wrong order."], "caution": "The crystal's structure or ground state is in some doubt; see the notes after the results.", "structure": {"cell": {"a": 11.689, "b": 4.666, "c": 15.626, "beta": 109.56}, "sites": [["La", "4i", 0.0203, 0, 0.3843], ["La", "4i", 0.1025, 0, 0.9223], ["La", "4i", 0.2447, 0, 0.2447], ["Ir", "4i", 0.2482, 0, 0.617], ["Sn", "4i", 0.3403, 0, 0.4676], ["Sn", "4i", 0.3839, 0, 0.9224], ["Sn", "4i", 0.4641, 0, 0.7608]], "relaxed_in": "r²SCAN", "starting_structure": "a guess, made by putting other elements into a known structure and scaling its cell"}, "values": {"sites": {"Ir": {"isomer_shift_mm_per_s": 0.25, "quadrupole_splitting_mm_per_s": 2.29, "Vzz_1e21_V_per_m2": 14.8, "asymmetry": 0.14, "Vzz_axis": "towards a neighbouring Sn", "contact_hyperfine_field_T": null}}}, "ground_state": {"method": "r²SCAN", "program": "dft", "energy_above_hull_meV_per_atom": 27, "magnetic_order": "antiferromagnetic", "kind_of_order_is_decided_in_this_method": false}, "notes_on_the_results": {"notes": ["The parameters are for atoms at rest. Velocities are for the γ ray of 73 keV. The splitting has the sign of eQVzz, for the ground level's tabulated quadrupole moment Q of +751 mb (Stone, IAEA, INDC(NDS)-0833, 2021).", "At Ir the calculation gives a contact hyperfine field of size 3.2 T.", "By Löwdin's projections in the DFT code, Ir's d orbitals hold 8.11 electrons, and dxy + dx²−y² − (dxz + dyz)/2 − dz² is −0.01, with z along the axis of Vzz. These counts move charge from anions to cations, so they compare only between sites with like neighbours, and to about 0.03 electron. A positive imbalance makes Vzz more positive, but uneven p orbitals, which aren't counted, often outweigh it.", "The isomer shift is against Ir metal, from the density at the nucleus by a straight line that is fitted to the measured shifts of 7 sites. So few sites make the known error itself unsure, and five of them are complex ions, which we calculated in salts of our own choice.", "The remaining notes are on the crystal's structure and ground state.", "The magnetic order is undecided, since the lowest states are too close to rank with confidence."]}, "run_times": {"this_property": ["r²SCAN single point with electric field gradients (28 atoms, 150 k-points, spin-polarised): 4.3 min on 16 vCPUs (Intel Xeon).", "r²SCAN single point with electric field gradients on a coarser k-mesh as a check (28 atoms, 80 k-points, spin-polarised): 3.5 min on 16 vCPUs (Intel Xeon).", "r²SCAN single point (28 atoms, 150 k-points, spin-polarised): 2.9 min on 16 vCPUs (AMD EPYC).", "Together these used 2.8 vCPU-hours."]}}